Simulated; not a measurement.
{"formula": "C30H20Co2N6O8", "space_group": "P-1", "property": "band gap", "method": {"name": "HSE06, without phonons or spin–orbit coupling", "program": "dft", "known_error": "In our tests on 44 magnetic insulators of 3d metals, HSE06 missed the measured gap, mostly an edge of absorption, by 0.7 eV on average, and was usually too wide."}, "notes": ["Excitations within a partly filled d shell can absorb light far below this gap.", "Coordinates of k are in the reciprocal axes of the conventional cell.", "The remaining notes are on the crystal's structure and ground state.", "r²SCAN+rVV10 can choose the wrong magnetic order, or give one to a crystal that really has none."], "structure": {"cell": {"a": 8.927, "b": 8.988, "c": 9.386, "alpha": 100.98, "beta": 109.62, "gamma": 107.91}, "sites": [["Co", "2i", 0.1703, 0.3242, 0.04], ["C", "2i", 0.0621, 0.0125, 0.0859], ["C", "2i", 0.102, 0.5733, 0.8846], ["C", "2i", 0.1757, 0.0257, 0.6856], ["C", "2i", 0.204, 0.9244, 0.5755], ["C", "2i", 0.2286, 0.7432, 0.9028], ["C", "2i", 0.2642, 0.3719, 0.522], ["C", "2i", 0.2937, 0.5015, 0.6491], ["C", "2i", 0.3177, 0.1256, 0.8314], ["C", "2i", 0.3692, 0.923, 0.6087], ["C", "2i", 0.3939, 0.3152, 0.5295], ["C", "2i", 0.4473, 0.603, 0.3386], ["C", "2i", 0.4545, 0.5734, 0.7811], ["C", "2i", 0.4816, 0.1194, 0.8647], ["C", "2i", 0.4887, 0.9803, 0.2464], ["C", "2i", 0.4937, 0.2975, 0.0702], ["O", "2i", 0.0516, 0.4438, 0.1462], ["O", "2i", 0.0516, 0.8849, 0.1255], ["O", "2i", 0.1611, 0.4644, 0.8944], ["O", "2i", 0.165, 0.1581, 0.172], ["N", "2i", 0.3304, 0.238, 0.961], ["N", "2i", 0.4099, 0.7723, 0.9817], ["N", "2i", 0.4164, 0.4761, 0.2171], ["H", "2i", 0.0492, 0.0278, 0.6621], ["H", "2i", 0.0982, 0.8449, 0.4603], ["H", "2i", 0.1417, 0.3151, 0.4165], ["H", "2i", 0.1926, 0.5446, 0.6451], ["H", "2i", 0.2001, 0.7587, 0.7852], ["H", "2i", 0.2062, 0.838, 0.9731], ["H", "2i", 0.3373, 0.6352, 0.3272], ["H", "2i", 0.3714, 0.213, 0.4317], ["H", "2i", 0.3617, 0.9814, 0.224], ["H", "2i", 0.3863, 0.8454, 0.5174]], "relaxed_in": "r²SCAN+rVV10", "starting_structure": "a measured one from the Crystallography Open Database"}, "values": {"band_gap_eV": 3.24, "gap_type": "direct", "valence_top_at": "zone-boundary point k = (0.5, −0.5, 0)", "conduction_bottom_at": "zone-boundary point k = (0.5, −0.5, 0)", "least_direct_gap_eV": 3.24}, "ground_state": {"method": "r²SCAN+rVV10", "program": "dft", "energy_above_hull_meV_per_atom": 195, "band_gap_eV": 1.61, "magnetic_order": "antiferromagnetic"}, "notes_on_the_results": {"notes": ["The valence bands are as high at the zone-boundary point k = (0.5, 0, 0), to within 0.01 eV.", "The conduction bands are as low at the zone-boundary point k = (0, 0.5, 0), to within 0.01 eV."]}, "run_times": {"this_property": ["HSE06 single point with band energies (66 atoms, 18 k-points, bands at 7 k-points, spin-polarised): 2.6 min on 32 vCPUs (AMD EPYC)."]}}